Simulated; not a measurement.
{"formula": "RuCuGa2", "space_group": "Cmme", "property": "plasma frequency and Fermi velocity", "method": {"name": "r²SCAN", "program": "The DFT code and BoltzTraP2 26.3.1", "known_error": "In our tests on 28 metals, its plasma frequencies missed the measured ones by 13% in the median and were mostly too high, most of all in the magnets Fe and FeSn, at 1.7 and 2.6 times the measured."}, "notes": ["BoltzTraP2 interpolated the bands from 815 irreducible k-points. The sums over the Fermi surface are at 300 K, without spin–orbit coupling. The plasma frequency is Drude's, unscreened. All electrons are taken to have one mean free path λ, which isn't calculated. Correlations that make electrons heavier are left out."], "structure": {"cell": {"a": 5.018, "b": 8.276, "c": 5.155}, "sites": [["Ru", "4g", 0, 0.25, 0.3118], ["Cu", "4a", 0.25, 0, 0], ["Ga", "4b", 0.25, 0, 0.5], ["Ga", "4g", 0, 0.25, 0.8195]], "relaxed_in": "r²SCAN", "starting_structure": "a calculated one, made by putting other elements into a structure from the Materials Project or the Crystallography Open Database and relaxing it with the learned potential PET-OMat"}, "values": {"plasma_frequency_eV": 2.94, "rms_fermi_velocity_1e5_m_per_s": 3.82, "resistivity_times_mean_free_path_1e-16_ohm_m2": 23.4, "lowest_plasma_frequency_eV": 2.65, "highest_plasma_frequency_eV": 3.31, "resistivity_times_mean_free_path_along_best_axis_1e-16_ohm_m2": 17.9, "resistivity_times_mean_free_path_along_worst_axis_1e-16_ohm_m2": 30.3}, "ground_state": {"method": "r²SCAN", "program": "dft", "energy_above_hull_meV_per_atom": 45, "magnetic_order": "none"}, "notes_on_the_results": {"notes": ["The plasma frequency is 3.31 eV along a, 2.80 along c and 2.65 along b, with a root mean square of 2.94. On their own k-mesh, these sums have 0.30 states per eV and atom at the Fermi level.", "The resistivity times λ is 17.9 × 10⁻¹⁶ Ω m² along a, 25.6 along c and 30.3 along b, with a harmonic mean of 23.4."]}, "run_times": {"this_property": ["r²SCAN single point with band energies (8 atoms, 448 k-points, bands at 138 k-points): 25 s on 4 vCPUs (AMD EPYC).", "r²SCAN single point with band energies, 4 runs (8 atoms, 448 k-points): from 8 s (bands at 310 k-points) to 13 s (bands at 815 k-points) on 16 vCPUs (AMD EPYC), summing to 43 s.", "BoltzTraP2, band interpolation and Boltzmann transport, 3 runs (8 atoms, 3 bands): from 3 s (138 irreducible k-points) to 8 s (815 irreducible k-points) on 4 vCPUs (Intel Xeon), summing to 16 s.", "Together these used 14 vCPU-minutes."]}}